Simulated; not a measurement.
{"title": "PH₂* → PH* + H*, at the two atoms of one dimer (Si–PH₂ and Si–H) on Si(001)-2×1, strained by +3.0% in its plane", "sort": "decomposition of an adsorbed fragment", "process": "epitaxy on Si from the vapour, or its doping, pretreatment or contamination", "equation": "PH₂* → PH* + H*", "surface": "Si(001)-2×1, strained by +3.0% in its plane: rows of dimers, eight to a cell. It is clean but for the reacting site. The site is the two atoms of one dimer (Si and Si), of which the first bears PH₂ and the second H. In the equation, * marks a group on the surface.", "series": [{"series": "decomposition of an adsorbed fragment, as the strain changes (reaction: PH₂* → PH* + H*; crystal: Si; face: (001)-2×1; cover of the other sites: none; other atom's group: H; at the two atoms of one dimer (Si–PH₂ and Si–H))", "what_changes": "the strain", "here": "strained by +3.0% in its plane"}, {"series": "decomposition of an adsorbed fragment, as the reaction changes (crystal: Si; face: (001)-2×1; cover of the other sites: none; site: the two atoms of one dimer; other atom's group: H; strain: strained by +3.0% in its plane)", "what_changes": "the reaction", "here": "PH₂* → PH* + H*, at the two atoms of one dimer (Si–PH₂ and Si–H)"}], "method": {"slab": "The slab has 7 atomic layers, and was built, before its strain, at the bulk's r²SCAN+rVV10 lattice constants. Its lowest two layers are held, as is the underside's ending of H. The top's reconstruction and cover were chosen, and weren't tested against others. For this record DFT relaxed all but the 64 held atoms of the slab's 148 (Si₁₁₂PH₃₅), in a periodic cell of 15.84 by 15.84 Å at 90° (2.51 nm²) that is 25 Å high.", "dft": "Plane-wave PAW DFT in our DFT code, with a cutoff of 510 eV (around which the plane waves fade out), the single k-point (0.25, 0.25), Gaussian smearing of 0.02 eV and a dipole correction. Structures were converged on r²SCAN+rVV10's own forces, to 0.03 eV/Å unless a doubt says otherwise, by our optimiser, in which a learned potential only chooses the next point. Each energy is then a single point with a search for lower electronic states, magnetic ones included. The values in HSE06-D3(BJ), rev-vdW-DF2 and RPBE are such single points on r²SCAN+rVV10's structures, and not those methods' own minima or saddles. RPBE has no dispersion term, so can put a state that dispersion binds, as it does a large adsorbed molecule, far too high.", "search": "Paths were searched with the potential PET-MAD (PET-MAD-S 1.6, learned from r²SCAN without spin), with D3(BJ) added. From 16 choices of reacting atoms it relaxed 98 poses with the bonds half made, tried to climb from 15 of them to saddles, and drove the bonds from 10 other starts, and found 19 paths, repeats included. The choices were of these sorts: the group's H moves to a surface Si atom that is two bonds from its site, and its P atom bonds to a surface Si atom that is bonded to its site; the group's H moves to a surface Si atom that is two bonds from its site, and its P atom bonds to a surface Si atom that is two bonds from its site; the group's H moves to a surface Si atom that is two bonds from its site, and its P atom bonds to a surface Si atom that is three or more bonds from its site; the group's H moves to a surface Si atom that is three or more bonds from its site, and its P atom bonds to a surface Si atom that is bonded to its site; the group's H moves to a surface Si atom that is three or more bonds from its site, and its P atom bonds to a surface Si atom that is two bonds from its site; the group's H moves to a surface Si atom that is three or more bonds from its site, and its P atom bonds to a surface Si atom that is three or more bonds from its site. 3 of the lowest paths were then tried in DFT. The record gives one that runs downhill from the gas if there is one, and otherwise the lowest, preferring those without side reactions. Each saddle has a negative curvature in DFT, and was followed down on both sides. A lower path, or another reaction altogether, may exist.", "zero_point_terms": "They are harmonic, from the vibrations of 12 atoms at and around the reacting bonds, with all the others held. Each is for r²SCAN+rVV10's own states, and needn't suit a method whose value is between others.", "warnings": "The optimiser's points go through the program's interface for dynamics, which can warn of a trajectory's energy whenever the search jumps to an unrelated structure. A real change of electronic state at a given structure shows against its single point, and is then listed as a doubt."}, "known_errors": ["This sort of step missed our check against measurements. Against a barrier that we estimated from the measured lifetime of SiH₃ on Si(001) and an assumed prefactor, with zero-point terms added and the lowest of our mechanisms, r²SCAN+rVV10 was 0.34 eV too low (36% of its size). On the same structures the error was 0.34 eV (37%) in HSE06-D3(BJ), 0.53 eV (56%) in rev-vdW-DF2, 0.40 eV (43%) in RPBE.", "In 94 random steps of this kind, a second search with two to four times the tries found a path more than 0.1 eV lower, or one with no barrier, in 6, where barriers averaged 1.0 eV. Six slower ones hadn't ended, and neither search can find a mechanism that wasn't among its routes.", "On our structures, mostly of non-metals, VASP's single points repeated 133 of r²SCAN+rVV10's barriers to 0.008 eV on average (1% of their mean size), and 159 reaction energies to 0.012 eV (1%). A finer k-mesh moved such values by under 0.01 eV on average (under 1%), and by 0.17 eV at most.", "Energies are electronic ones, extrapolated to no smearing, with no zero-point, thermal or entropy terms and no spin–orbit coupling. They hold for this slab and coverage, and the slab's size wasn't varied for this case."], "doubts": ["Some of these results are doubtful; see the notes after them."], "reacting_bonds": {"site_and_mechanism": "the group's H moves to a surface Si atom that is two bonds from its site, and its P atom bonds to a surface Si atom that is two bonds from its site", "bonds_to_form": ["H147–Si15", "P146–Si7"], "bonds_to_break": ["P146–H147"]}, "outcome": "Two saddles were found on the path.", "values": [{"quantity": "barrier", "definition": "The energy of saddle 1 less that of the path's start. It's the path's largest rise from a minimum to a later saddle. In HSE06-D3(BJ), rev-vdW-DF2 and RPBE, another of the path's saddles or minima gives a larger value, which is the one given.", "eV": {"r²SCAN+rVV10": 0.82, "HSE06-D3(BJ)": 1.02, "rev-vdW-DF2": 1.1, "RPBE": 1.15}, "agreement": "The slab's 3 methods with dispersion span 0.28 eV, or 34% of r²SCAN+rVV10's value.", "zero_point_term_to_add_eV": {"r²SCAN+rVV10": -0.11}}, {"quantity": "reverse barrier", "definition": "The energy of saddle 1 less that of the path's end. It's the largest such rise on the way back from the path's end.", "eV": {"r²SCAN+rVV10": 1.2, "HSE06-D3(BJ)": 1.27, "rev-vdW-DF2": 1.22, "RPBE": 1.21}, "agreement": "The slab's 3 methods with dispersion span 0.07 eV, or 6% of r²SCAN+rVV10's value.", "zero_point_term_to_add_eV": {"r²SCAN+rVV10": -0.11}}, {"quantity": "reaction energy", "definition": "The energy of the path's end less that of the surface before the step. It's negative where the step releases energy. The product is the minimum in which this path ends, and may not be the lowest.", "eV": {"r²SCAN+rVV10": -0.42, "HSE06-D3(BJ)": -0.25, "RPBE": -0.06}, "zero_point_term_to_add_eV": {"r²SCAN+rVV10": 0.0}}, {"quantity": "reaction energy to the lowest product found", "definition": "The same equation's energy, to the lowest product of a separate search over sites and conformers, which was built by rule and relaxed by DFT. No path to that product was calculated. This case's series take this value. Its route or site, before it relaxed: the group's P atom bridges to a Si atom of the next dimer along the row, and what it loses takes that dimer's other atom. In it Si15 is bonded to Si27, P146, Si16 and Si31; Si16 is bonded to H147, Si28, Si32 and Si15; P146 is bonded to H148, Si15 and Si11; H147 is bonded to Si16. Its total moment in r²SCAN+rVV10 is 0.0 μB, unlike that of the path's end.", "eV": {"r²SCAN+rVV10": -0.65, "HSE06-D3(BJ)": -0.49, "rev-vdW-DF2": -0.39, "RPBE": -0.28}, "agreement": "The slab's 3 methods with dispersion agree on the sign, and span 0.26 eV, or 40% of r²SCAN+rVV10's value. RPBE, without dispersion, has the same sign as r²SCAN+rVV10."}], "rate_constants": {"about": "log₁₀ of rates in s⁻¹ over one saddle at one site, by harmonic transition-state theory. Each takes its method's energies, and r²SCAN+rVV10's quantum vibrations of the atoms that the zero-point terms cover, with those under 50 cm⁻¹ raised to that. The spread is that of the methods with dispersion. It isn't the whole error, since tunnelling, other paths, anharmonic motion and the other atoms' entropy are left out. None is given where a barrier is too low for the theory, or from a molecule that the method binds by under 3kT. They haven't been checked against measurements, and aren't rates of growth or etching.", "tables": [{"of": "From the path's start over saddle 1. In HSE06-D3(BJ), rev-vdW-DF2 and RPBE another saddle or minimum gives a larger rise, so there the step is probably slower.", "rates": [{"celsius": 400, "log10_per_second": {"r²SCAN+rVV10": 6.8, "HSE06-D3(BJ)": 5.9, "rev-vdW-DF2": 7.4, "RPBE": 7.0}, "spread_in_decades": 1.5}, {"celsius": 600, "log10_per_second": {"r²SCAN+rVV10": 8.1, "HSE06-D3(BJ)": 7.4, "rev-vdW-DF2": 8.5, "RPBE": 8.2}, "spread_in_decades": 1.1}, {"celsius": 800, "log10_per_second": {"r²SCAN+rVV10": 8.9, "HSE06-D3(BJ)": 8.3, "rev-vdW-DF2": 9.2, "RPBE": 9.0}, "spread_in_decades": 0.9}, {"celsius": 1000, "log10_per_second": {"r²SCAN+rVV10": 9.4, "HSE06-D3(BJ)": 9.0, "rev-vdW-DF2": 9.7, "RPBE": 9.5}, "spread_in_decades": 0.7}]}, {"of": "Backwards from the path's end over saddle 1.", "rates": [{"celsius": 400, "log10_per_second": {"r²SCAN+rVV10": 5.3, "HSE06-D3(BJ)": 4.8, "rev-vdW-DF2": 5.1, "RPBE": 5.2}, "spread_in_decades": 0.5}, {"celsius": 600, "log10_per_second": {"r²SCAN+rVV10": 7.3, "HSE06-D3(BJ)": 6.9, "rev-vdW-DF2": 7.1, "RPBE": 7.2}, "spread_in_decades": 0.4}, {"celsius": 800, "log10_per_second": {"r²SCAN+rVV10": 8.5, "HSE06-D3(BJ)": 8.2, "rev-vdW-DF2": 8.4, "RPBE": 8.4}, "spread_in_decades": 0.3}, {"celsius": 1000, "log10_per_second": {"r²SCAN+rVV10": 9.4, "HSE06-D3(BJ)": 9.1, "rev-vdW-DF2": 9.3, "RPBE": 9.3}, "spread_in_decades": 0.3}]}]}, "notes": ["rev-vdW-DF2's values are less sure, since the program warned of saddle 1 and the path's end (unconfirmed state, changed order).", "RPBE's values are less sure, since the program warned of saddle 1 and the path's end (unconfirmed state, changed order)."], "states": {"about": "All of these are r²SCAN+rVV10's, unless a key names another method. An atom's number is its place in the cell, and a bonded neighbour is any atom within about 1.3 times the sum of the covalent radii, which at a saddle can be a mere contact. Energies count from the surface before the step, with any arriving gas far away. An imaginary wavenumber is from DFT's curvature along a direction that the optimiser's model gave, so its size is a lower limit. Stiff vibrations are the harmonic ones above 1300 cm⁻¹, of the atoms around the reacting bonds alone. Bader's charges are left out where their basins were doubtful, and on a slab with covalent bonds between like atoms, where their signs can mislead. Löwdin's are on another scale, and are too positive by the electrons that their orbitals miss, as their mean shows. Atoms' moments are Hirshfeld's. A slab's gap and edges are those of the whole thin slab at its k-points, surface states and underside included, so they aren't the material's own. Those points omit Γ, so they can overstate even the slab's gap, and serve only to compare states. The dipole is the whole cell's, and is positive where its positive end is on top.", "in_order": [{"state": "the surface before the step", "is": "a minimum", "energy_eV": 0.0, "lengths_Å": {"H147–Si15": 4.14, "P146–Si7": 4.7, "P146–H147": 1.42}, "stiff_vibrations_per_cm": [2363, 2375], "bonded_neighbours_Å": {"Si7": "Si8 2.29, Si23 2.36, Si19 2.36", "Si15": "Si16 2.29, Si27 2.35, Si31 2.36", "P146": "H147 1.42, H148 1.42, Si11 2.27", "H147": "P146 1.42"}, "loewdin_charges_e": {"Si7": 0.19, "Si15": 0.18, "P146": 0.0, "H147": 0.05, "mean of all atoms": 0.04}, "gap_eV": {"r²SCAN+rVV10": 0.33, "HSE06-D3(BJ)": 0.68}, "band_edges_from_the_vacuum_eV": {"r²SCAN+rVV10": {"highest_filled": -5.17, "lowest_empty": -4.84}, "HSE06-D3(BJ)": {"highest_filled": -5.33, "lowest_empty": -4.65}}, "dipole_e_Å": -0.28}, {"state": "the path's start", "is": "a minimum", "energy_eV": -0.05, "lengths_Å": {"H147–Si15": 3.79, "P146–Si7": 4.5, "P146–H147": 1.42}, "stiff_vibrations_per_cm": [2354, 2368], "bonded_neighbours_Å": {"Si7": "Si8 2.31, Si19 2.36, Si23 2.36", "Si15": "Si16 2.31, Si31 2.36, Si27 2.36", "P146": "H147 1.42, H148 1.42, Si11 2.27", "H147": "P146 1.42"}, "loewdin_charges_e": {"Si7": 0.03, "Si15": 0.01, "P146": 0.0, "H147": 0.05, "mean of all atoms": 0.04}, "moments_muB": {"cell": 0.0, "Si4": 0.44, "Si3": -0.44, "Si7": 0.44, "Si8": -0.44}, "gap_eV": {"r²SCAN+rVV10": 0.34, "HSE06-D3(BJ)": 0.67}, "dipole_e_Å": -0.18}, {"state": "saddle 1", "is": "a saddle", "energy_eV": 0.78, "lengths_Å": {"H147–Si15": 1.71, "P146–Si7": 5.49, "P146–H147": 1.86}, "angles_deg": {"P146–H147–Si15": 146, "H147–P146–Si7": 134}, "imaginary_wavenumber_per_cm": 1107, "stiff_vibrations_per_cm": [2336], "bonded_neighbours_Å": {"Si7": "Si8 2.30, Si19 2.36, Si23 2.37", "Si15": "H147 1.71, Si27 2.36, Si16 2.39, Si31 2.41", "P146": "H148 1.43, Si11 2.28", "H147": "Si15 1.71"}, "loewdin_charges_e": {"Si7": 0.02, "Si15": 0.1, "P146": -0.01, "H147": -0.02, "mean of all atoms": 0.04}, "moments_muB": {"cell": 0.0, "Si16": -0.54, "P146": 0.44, "Si7": 0.42, "Si3": -0.42}, "gap_eV": {"r²SCAN+rVV10": 0.34, "HSE06-D3(BJ)": 0.68}, "dipole_e_Å": -0.21}, {"state": "intermediate 1", "is": "a minimum", "energy_eV": 0.1, "lengths_Å": {"H147–Si15": 1.49, "P146–Si7": 4.62, "P146–H147": 3.99}}, {"state": "saddle 2", "is": "a saddle", "energy_eV": 0.2, "lengths_Å": {"H147–Si15": 1.49, "P146–Si7": 3.5, "P146–H147": 5.04}, "angles_deg": {"P146–H147–Si15": 94, "H147–P146–Si7": 137}, "imaginary_wavenumber_per_cm": 76, "stiff_vibrations_per_cm": [2166, 2327], "bonded_neighbours_Å": {"Si7": "Si8 2.33, Si23 2.36, Si19 2.38", "Si15": "H147 1.49, Si31 2.38, Si27 2.39, Si16 2.40", "P146": "H148 1.43, Si11 2.26", "H147": "Si15 1.49"}, "loewdin_charges_e": {"Si7": 0.04, "Si15": 0.17, "P146": -0.04, "H147": -0.04, "mean of all atoms": 0.04}, "moments_muB": {"cell": 0.0, "P146": 0.63, "Si16": -0.58, "Si8": 0.48, "Si7": -0.39}, "gap_eV": {"r²SCAN+rVV10": 0.3, "HSE06-D3(BJ)": 0.62}, "dipole_e_Å": -0.26}, {"state": "the path's end", "is": "a minimum", "energy_eV": -0.42, "lengths_Å": {"H147–Si15": 1.49, "P146–Si7": 2.41, "P146–H147": 5.92}, "stiff_vibrations_per_cm": [2164, 2318], "bonded_neighbours_Å": {"Si7": "Si23 2.34, Si8 2.40, Si19 2.47, P146 2.41", "Si15": "H147 1.49, Si16 2.40, Si27 2.40, Si31 2.41", "P146": "H148 1.43, Si11 2.41, Si7 2.41", "H147": "Si15 1.49"}, "loewdin_charges_e": {"Si15": 0.16, "P146": -0.06, "H147": -0.04, "mean of all atoms": 0.04}, "moments_muB": {"cell": -2.0, "Si16": -0.58, "Si8": -0.57, "Si3": -0.37, "Si4": 0.31}, "gap_eV": {"r²SCAN+rVV10": 0.34, "HSE06-D3(BJ)": 0.68}, "dipole_e_Å": -0.21}]}, "structures": {"about": "Positions in Å of the reacting groups and the atoms that hold them, with the vacuum along +z. The slab is periodic in its plane, so two bonded atoms may be printed a cell apart. The minima and saddles are r²SCAN+rVV10's.", "the path's start": "Si7 8.75 3.98 14.64; Si8 11.06 3.98 14.64; Si11 8.67 7.92 14.80; Si15 8.74 11.85 14.64; Si16 11.05 11.85 14.64; Si19 8.02 1.99 13.62; Si23 8.05 5.97 13.58; Si27 8.05 9.87 13.58; Si31 8.02 13.85 13.62; P146 7.93 7.77 16.94; H147 8.16 9.14 17.23; H148 6.58 7.99 16.58", "saddle 1": "Si7 8.75 3.99 14.65; Si8 11.05 3.98 14.63; Si11 8.69 8.08 14.78; Si15 8.68 11.71 14.76; Si16 11.07 11.82 14.69; Si19 8.02 1.98 13.63; Si23 8.02 6.03 13.68; Si27 8.09 9.89 13.38; Si31 8.01 13.77 13.70; P146 8.10 9.01 16.78; H147 8.31 10.74 16.13; H148 6.73 9.12 16.40", "saddle 2": "Si7 8.74 4.08 14.69; Si8 11.07 3.99 14.62; Si11 8.70 7.85 14.76; Si15 8.71 11.85 14.81; Si16 11.11 11.86 14.70; Si19 8.02 2.06 13.65; Si23 8.07 5.98 13.46; Si27 8.03 9.88 13.65; Si31 8.02 13.79 13.61; P146 8.07 6.86 16.69; H147 8.23 11.88 16.22; H148 6.70 6.78 16.27", "the path's end": "Si7 8.70 4.30 14.75; Si8 11.09 4.05 14.71; Si11 8.70 7.61 14.73; Si15 8.67 11.82 14.83; Si16 11.07 11.84 14.72; Si19 8.00 2.14 13.77; Si23 8.11 5.95 13.20; Si27 8.02 9.78 13.75; Si31 8.02 13.81 13.64; P146 8.21 5.97 16.42; H147 8.22 11.88 16.25; H148 6.82 5.95 16.10"}, "notes_on_the_results": {"doubts": ["In at least one state a bare dimer is flat, with opposed spins, where the clean face's are buckled. ", "The total spin changes between saddle 2 and the path's end. The crossing between the spin states wasn't calculated, and may lie higher or slow the step.", "The single point of the path's end has a force of 0.10 eV/Å, where the run that made its structure had 0.01.", "The program warned of the electronic state or energy of the path's end (changed order)."]}, "run_times": ["relaxations with the learned potential PET-MAD and D3(BJ) (148 atoms): 58 s on 8 vCPUs (Intel Xeon).", "r²SCAN+rVV10 relaxation in our DFT code, with the learned potential PET-MAD choosing the steps, 15 runs (148 atoms): 72 to 2,248 s each on 16 vCPUs (AMD EPYC, Intel Xeon).", "r²SCAN+rVV10 single point in our DFT code, with a search for lower electronic states, 26 runs (148 atoms): 210 to 1,872 s each on 16 vCPUs (AMD EPYC, Intel Xeon).", "search for the step's paths with the learned potential PET-MAD and D3(BJ) (148 atoms): 5,066 s on 16 vCPUs (AMD EPYC).", "r²SCAN+rVV10 search for saddles and their ends in our DFT code, with the learned potential PET-MAD choosing the steps, 2 runs (148 atoms): 3,035 to 5,666 s each on 16 vCPUs (AMD EPYC).", "rev-vdW-DF2 single point in our DFT code, with a search for lower electronic states, 2 runs (148 atoms): 125 to 585 s each on 16 vCPUs (AMD EPYC, Intel Xeon).", "RPBE single point in our DFT code, with a search for lower electronic states, 2 runs (148 atoms): 87 to 169 s each on 16 vCPUs (AMD EPYC).", "HSE06-D3(BJ) single point in our DFT code, with a search for lower electronic states, 2 runs (148 atoms): 740 to 938 s each on 16 vCPUs (AMD EPYC).", "rev-vdW-DF2 single points on 4 structures in our DFT code, with a search for lower electronic states (148 atoms): 2,217 s on 16 vCPUs (AMD EPYC).", "RPBE single points on 4 structures in our DFT code, with a search for lower electronic states (148 atoms): 1,569 s on 16 vCPUs (AMD EPYC).", "HSE06-D3(BJ) single points on 4 structures in our DFT code, with a search for lower electronic states (148 atoms): 6,941 s on 16 vCPUs (Intel Xeon).", "r²SCAN+rVV10 force constants by finite differences in our DFT code, 5 runs (148 atoms): 1,119 to 20,514 s each on 16 vCPUs (AMD EPYC, Intel Xeon).", "search for the lowest product with the learned potential PET-MAD and D3(BJ) (148 atoms): 305 s on 16 vCPUs (Intel Xeon)."]}